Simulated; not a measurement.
{"formula": "Bi2HgPdO6", "space_group": "R3", "property": "electric field gradients and quadrupole couplings", "method": {"name": "r²SCAN", "program": "dft", "known_error": "These runs use's own PAW data, which differ from the ground state's."}, "notes": ["Spin–orbit coupling is left out, which can move the gradients at and beside Bi and Hg. In our tests it moved some heavy elements' by next to nothing, and Bi's in Bi₂Se₃ by over half.", "We haven't compared a gradient at Hg with measurement, so the known error doesn't cover it."], "caution": "The crystal's structure or ground state is in some doubt; see the notes after the results.", "structure": {"cell": {"a": 5.872, "c": 14.236}, "sites": [["Bi", "3a", 0, 0, 0], ["Bi", "3a", 0, 0, 0.4842], ["Hg", "3a", 0, 0, 0.2327], ["Pd", "3a", 0, 0, 0.6989], ["O", "9b", -0.0016, 0.4023, 0.4361], ["O", "9b", 0.0887, 0.6902, 0.274]], "relaxed_in": "r²SCAN", "starting_structure": "a calculated one from the Alexandria database"}, "values": {"sites": {"Bi1": {"Vzz_1e21_V_per_m2": -11.9, "asymmetry": 0.0, "Vzz_axis": "along c", "isotope": "209Bi", "quadrupole_coupling_size_MHz": 121, "highest_NQR_line_MHz": 20.2}, "Bi2": {"Vzz_1e21_V_per_m2": -22.1, "asymmetry": 0.0, "Vzz_axis": "along c", "isotope": "209Bi", "quadrupole_coupling_size_MHz": 226, "highest_NQR_line_MHz": 37.6}, "Hg": {"Vzz_1e21_V_per_m2": 28.0, "asymmetry": 0.0, "isotope": "201Hg", "quadrupole_coupling_size_MHz": 262, "highest_NQR_line_MHz": 131}, "Pd": {"Vzz_1e21_V_per_m2": null}, "O1": {"Vzz_1e21_V_per_m2": 8.86, "asymmetry": 0.57, "isotope": "17O", "quadrupole_coupling_size_MHz": 5.49, "highest_NQR_line_MHz": 1.56}, "O2": {"Vzz_1e21_V_per_m2": 9.2, "asymmetry": 0.46, "isotope": "17O", "quadrupole_coupling_size_MHz": 5.7, "highest_NQR_line_MHz": 1.65}}}, "ground_state": {"method": "r²SCAN", "program": "dft", "energy_above_hull_meV_per_atom": 83, "magnetic_order": "none"}, "notes_on_the_results": {"notes": ["The gradients are for atoms at rest. Vzz is the tensor's principal value of largest size. A coupling is the size of eQVzz/h, for the isotope's tabulated quadrupole moment Q (Stone, IAEA, INDC(NDS)-0833, 2021, and for Bi arXiv:2503.19488). A site's number counts its element's sites in the structure's order.", "In 10²¹ V/m², Vzz comes out as +0.53 (asymmetry 0.00) at Pd. That isn't given as a value, since it's what is left of large parts that cancel, on which our codes have disagreed.", "By Löwdin's projections in the DFT code, Bi1's p orbital along the axis of Vzz holds 0.58 electrons, and the two across it 0.55 each on average; Bi2's p orbital along the axis of Vzz holds 0.61 electrons, and the two across it 0.54 each on average. These counts move charge from anions to cations, so they compare only between sites with like neighbours, and to about 0.03 electron. In our tests an imbalance of under 0.2 electron followed the gradient poorly.", "The remaining notes are on the crystal's structure and ground state.", "In our tests on compounds of Rh, Ir, Pd, Pt or Au with oxygen or a halogen, so narrow a gap in r²SCAN was typically 45 to 65% narrower than HSE06's, which may itself be too wide."]}, "run_times": {"this_property": ["r²SCAN single point with electric field gradients (10 atoms, 7×7×7 k-mesh): 21 s on 4 vCPUs (Intel Xeon).", "r²SCAN single point (10 atoms, 7×7×7 k-mesh): 29 s on 4 vCPUs (Intel Xeon).", "Together these used 3.3 vCPU-minutes."]}}